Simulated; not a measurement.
{"property": "core-level binding energies and their shifts (XPS)", "surface": "Ge(100)-(2×1), with one H on each dimer atom", "species": "What this step leaves on the surface.", "step": "Ligand exchange on a hydrogen-ended face, on Ge(100)-(2×1), with one H on each dimer atom: MoO₂Cl₂ binds at Ge–H and loses Cl as HCl", "equation": "Ge–H* + MoO₂Cl₂ → Ge–MoO₂Cl* + HCl", "notation": "A star marks what is bound to the surface.", "molecules": ["MoO₂Cl₂, dichlorodioxomolybdenum", "HCl, hydrogen chloride"], "structure_from": "r²SCAN+rVV10 in our DFT code relaxed it, after a search with a learned potential. In that functional the step's energy is +0.44 eV, where a negative one is downhill. That doesn't show that the step occurs, and the product may have lower forms.", "series": ["Core levels after a step on several surfaces: MoO₂Cl₂ binds at X–H and loses Cl as HCl, changing the surface"], "slab": "The slab was cut from the bulk crystal, with 7 atomic layers and an H-capped back. The lowest 2 layers and their H are held. Here its cell has 56 Ge, 23 H, Mo, 2 O and Cl in all, on 1.28 nm², which makes 0.78 of the added species per nm².", "definition": "A binding energy is the energy that takes one electron out of that atom's core shell, with the other electrons relaxed and the nuclei held, as in the main line of an X-ray photoelectron spectrum (XPS). It counts from the clean face's vacuum level, with the substrate's own lines held where they are on the clean face, as spectra are aligned in practice. A measured spectrum counts from the sample's Fermi level, and so lies several eV lower, so it's the distances between the lines here, the substrate's included, that compare with one. A shift is this line less the other, so that a positive one is a higher binding energy. Its initial-state part is the change in the depth of the shell's Kohn–Sham level without a hole, and its final-state part is the rest, which is negative where the hole is better screened. Satellites, multiplets and vibrations are left out.", "method": "Plane-wave PAW DFT in VASP 6.6.1, in r²SCAN, HSE06 and PBEsol, all on that one structure, with a cutoff of 450 eV, real-space projectors, Gaussian smearing of 0.05 eV, a shifted 2×2 mesh, and the Coulomb kernel cut off across the vacuum. The PAW files are Ge_d, H, Mo_sv, O and Cl_GW. Each energy is the difference of two self-consistent total energies, with and without the hole (ΔSCF). The hole is spherical and has no spin, and the rest of the core is frozen. The runs have no spin. The electron leaves the slab. Our own classical correction turns the thin slab, with a hole in every cell, into a thick solid with one hole. It treats the hole as a charge in a layered dielectric (after Komsa and Pasquarello, Phys. Rev. Lett. 110, 095505, 2013), whose permittivity is the slab's own answer to a field in r²SCAN. With a hole the bands' fillings are held, with few or no empty bands, so VASP's warnings of too few bands and of their order are expected. The energy is minimised until a step gains under 3 meV, or for at most 16 steps (twice, if those still gain over 30), in PBEsol from the ground state's orbitals, and then in each other functional from the last one's. That aims at the state which grows out of the ground state, though where the hole pulls an empty level down, electrons can drift into it. Ge's 3d shell is in the valence, so a hole in its 3p shell stands in for one in 3d. HSE06 took one point of that mesh, plus r²SCAN's change from there to the whole mesh. Charges are Bader's, from critic2, and count the hole's own. They're only a rough guide to a shift, since a hole makes its atom's basin swell, and the border between two atoms of one element moves easily. So a species' gain of Bader electrons overstates what the hole draws from the slab, most of all where its atom is bonded to the surface. A bond here is a distance within about 0.4 Å of the sum of two covalent radii.", "scale": "", "known_errors": "Our lab check was on bare and ended faces of Si, Ge, diamond and SiC, small organic molecules on Si and Ge, and bare III–V faces. r²SCAN missed 31 measured shifts between two lines of one element in one sample by 0.12 eV on average, or 25% of their mean size (HSE06 by 0.12 eV and PBEsol by 0.14 eV), and by 0.6 at most, and had the right sign in 24 of the 25 of 0.2 eV or more. It missed 6 distances between lines of unlike elements by 0.17 eV on average, or 0.06% (HSE06 by 0.16 eV and PBEsol by 0.24 eV), and by 0.3 at most. In a change of those from one species or surface to another it missed by 0.23 eV, or 25% of the changes' mean size. That met our own marks. It had no case like this one, with such a species on this sort of substrate, so these values' errors may be larger. A transition metal's own line in a compound is less sure: r²SCAN missed 6 measured shifts of Ti, Cr, Fe and Co between gases by 0.45 eV on average, or 18% (HSE06 by 0.30 eV). The scale of Mo is set in a metallic crystal, and carries over to other materials less well. On such scales r²SCAN's binding energies of gases were off from measurements by -0.1 to +0.1 eV for Sn, -1.2 to -0.3 eV for Ti, -1.1 to -0.3 eV for Cr, +0.3 to +0.4 eV for Fe and +0.2 to +0.9 eV for Co (at most 0.3%), and no other element was tested. A distance between such a line and another element's has that error too, and shifts between like compounds should be surer. On the molecules by which we chose the PAW files, r²SCAN's shifts differed on average from those of all-electron PySCF, whose whole core relaxes, by 0.17 eV for Mo (3%; 4 molecules; 0.04 eV in the final-state part alone), 0.09 eV for Cl (3%; 7 molecules; 0.03 eV in the final-state part alone), 0.03 eV for O (2%; 8 molecules; 0.05 eV in the final-state part alone) and 0.04 eV for Ge (1%; 5 molecules; 0.10 eV in the final-state part alone). In tests on a few insulators and semiconductors, a line moved by 0.03 eV on average and 0.16 at most with the holes twice as far apart, at the same coverage (21 holes, in PBEsol); by 0.03 eV on average and 0.10 at most with a thicker slab (9 holes, in PBEsol); by 0.01 eV on average and 0.08 at most with a finer k-mesh (15 holes, in PBEsol); by 0.03 eV on average and 0.13 at most with a cutoff of 600 eV and exact projectors (9 holes, in r²SCAN). No shift of a surface species from a free molecule was checked against measurements, and such a one also has the error of the face's vacuum level. The lines are for this coverage, and include the field of the species in the other cells. In three PBEsol tests outside metals, a quarter of the coverage moved a line by 0.14 to 0.37 eV, or 14 to 27% of the species' change to the vacuum level. A line also depends on its structure: bonds 0.02 Å shorter moved one molecule's Hf 4f by 0.22 eV.", "substrate": {"about": "Its own lines are of a hole on one atom near the clean slab's middle, which is only 4 Å under its outermost atoms, moved by their initial-state shifts to the mean of that element's atoms there.", "binding_energy_eV": {"Ge 3d5/2": {"r²SCAN": 33.66, "HSE06": 33.71, "PBEsol": 33.7}}, "standard_deviation_of_those_atoms'_levels_in_r²SCAN_eV": {"Ge": 0.12}, "electronic_permittivity_in_the_slab's_middle_in_r²SCAN": 14.5, "change_of_the_vacuum_level_from_the_clean_face's_in_r²SCAN_eV": 0.46}, "lines": [{"line": "Mo 3d5/2", "atom": "Mo1", "which_is": "Mo in ClMoO2, bonded to 2 O and Cl, and to Ge of the surface", "atoms_like_it_with_itself": 1, "bond_lengths_ang": {"O": [1.68, 1.69], "Cl": [2.27], "surface Ge": [2.57]}, "height_over_the_clean_face's_outermost_heavy_atom_ang": 2.1, "doubt": "Its energy was slow to settle, probably as electrons drifted into a level that the hole pulls down. So every functional's value may include some or all of that transfer, and a measured line may be split, or lie higher. ", "binding_energy_eV": {"r²SCAN": 235.17, "HSE06": 235.75, "PBEsol": 234.85}, "shifts": [{"from": "free MoO2Cl2's Mo bonded to 2 O and 2 Cl", "eV": {"r²SCAN": -4.44, "HSE06": -4.52, "PBEsol": -4.29}, "initial-state_part_in_r²SCAN_eV": -1.34, "final-state_part_in_r²SCAN_eV": -3.1}], "in_r²SCAN": {"bader_charge_without_and_with_the_hole_e": [2.07, 1.68], "species'_gain_of_bader_electrons_with_the_hole": 0.87, "correction_for_the_hole's_images_already_included_eV": 2.29}}, {"line": "Cl 2p3/2", "atom": "Cl2", "which_is": "Cl in ClMoO2, bonded to Mo", "atoms_like_it_with_itself": 1, "bond_lengths_ang": {"Mo": [2.27]}, "height_over_the_clean_face's_outermost_heavy_atom_ang": 2.4, "doubt": "Its energy was slow to settle, probably as electrons drifted into a level that the hole pulls down. So every functional's value may include some or all of that transfer, and a measured line may be split, or lie higher. ", "binding_energy_eV": {"r²SCAN": 203.79, "HSE06": 203.84, "PBEsol": 203.77}, "shifts": [{"from": "free MoO2Cl2's Cl bonded to Mo", "eV": {"r²SCAN": -2.75, "HSE06": -2.75, "PBEsol": -2.8}, "initial-state_part_in_r²SCAN_eV": -0.71, "final-state_part_in_r²SCAN_eV": -2.04}], "in_r²SCAN": {"bader_charge_without_and_with_the_hole_e": [-0.53, 0.08], "species'_gain_of_bader_electrons_with_the_hole": 0.43, "correction_for_the_hole's_images_already_included_eV": 2.54}}, {"line": "O 1s", "atom": "O3", "which_is": "O in ClMoO2, bonded to Mo", "atoms_like_it_with_itself": 2, "bond_lengths_ang": {"Mo": [1.69]}, "height_over_the_clean_face's_outermost_heavy_atom_ang": 1.7, "doubt": "Its energy was slow to settle, probably as electrons drifted into a level that the hole pulls down. So every functional's value may include some or all of that transfer, and a measured line may be split, or lie higher. ", "binding_energy_eV": {"r²SCAN": 535.02, "HSE06": 535.06, "PBEsol": 535.13}, "shifts": [{"from": "free MoO2Cl2's O bonded to Mo", "eV": {"r²SCAN": -3.37, "HSE06": -3.38, "PBEsol": -3.33}, "initial-state_part_in_r²SCAN_eV": -0.87, "final-state_part_in_r²SCAN_eV": -2.5}], "in_r²SCAN": {"bader_charge_without_and_with_the_hole_e": [-0.82, -0.57], "species'_gain_of_bader_electrons_with_the_hole": 0.61, "correction_for_the_hole's_images_already_included_eV": 2.4}}, {"line": "Ge 3d5/2", "atom": "Ge4", "which_is": "surface Ge bonded to 3 Ge, and to Mo of the species", "atoms_like_it_with_itself": 1, "bond_lengths_ang": {"Ge": [2.45, 2.48, 2.5], "species Mo": [2.57]}, "height_over_the_clean_face's_outermost_heavy_atom_ang": 0.0, "binding_energy_eV": {"r²SCAN": 33.62, "HSE06": 33.72, "PBEsol": 33.66}, "shifts": [{"from": "the substrate's own line", "eV": {"r²SCAN": -0.04, "HSE06": 0.02, "PBEsol": -0.04}, "initial-state_part_in_r²SCAN_eV": -0.09, "final-state_part_in_r²SCAN_eV": 0.05}], "in_r²SCAN": {"bader_charge_without_and_with_the_hole_e": [-0.17, -0.49], "correction_for_the_hole's_images_already_included_eV": 2.28}}], "agreement_of_the_functionals": {"shifts_whose_sign_they_agree_on": 3, "shifts_whose_sign_they_disagree_on": 0, "other_shifts_within_0.1_eV_of_zero_in_one_or_more": 1, "their_mean_span": "0.10 eV, or 4% of the shifts' mean size"}, "clean_face's_top_atoms'_binding_energies_in_r²SCAN_eV": ["Ge bonded to H and 3 Ge, 0.0 Å deep: 33.81", "Ge bonded to 4 Ge, 1.3 Å deep: 33.65"], "structure": {"about": "In Å, with z along the outward normal. The atoms with lines are numbered, and the rest of the species and the slab's nearest atoms follow.", "cell_ang": [[11.313, 0.0, 0.0], [0.0, 11.313, 0.0], [0.0, 0.0, 23.0]], "atoms": ["Mo1 0.00 0.00 0.00", "Cl2 -2.16 -0.62 0.28", "O3 0.17 1.65 -0.34", "Ge4 1.00 -1.08 -2.10", "O 1.00 -0.41 1.29", "Ge 1.96 0.76 -3.41", "Ge -0.89 -2.07 -3.36", "Ge 2.76 -2.87 -2.08", "H -2.57 2.45 -0.62", "H -2.24 -3.56 -0.65", "H 3.38 2.10 -0.66", "H 3.12 -3.22 -0.63", "H -5.38 -0.42 -0.64"]}, "run_times": ["the ground state of a slab in VASP, in PBEsol and then r²SCAN, with its answer to a field (83 atoms): 1,454 s on 16 vCPUs (AMD EPYC).", "the ground state of a slab in VASP, in PBEsol and then r²SCAN and then HSE06 (83 atoms): 2,179 s on 16 vCPUs (AMD EPYC).", "a core hole of a slab in VASP, in PBEsol and then r²SCAN, 4 runs (83 atoms): 459 to 665 s each on 16 vCPUs (AMD EPYC, Intel Xeon).", "a core hole of a slab in VASP, in PBEsol and then r²SCAN and then HSE06, 4 runs (83 atoms): 1,477 to 2,977 s each on 16 vCPUs (AMD EPYC, Intel Xeon).", "a core hole of a slab in VASP, in r²SCAN (83 atoms): 619 s on 16 vCPUs (AMD EPYC).", "a core hole of a slab in VASP, in r²SCAN and then HSE06 (83 atoms): 1,368 s on 16 vCPUs (AMD EPYC)."]}